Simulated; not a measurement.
{"formula": "Ca5InSn4", "space_group": "P4/mmm", "property": "electric field gradients and quadrupole couplings", "method": {"name": "r²SCAN", "program": "dft", "known_error": "In our tests on 74 crystals, 83 quadrupole couplings of various elements lay typically 10% from the measured ones, and within 25% four times in five, though small ones can be far off."}, "notes": ["The gradients are for atoms at rest. Vzz is the tensor's principal value of largest size. A coupling is the size of eQVzz/h, for the isotope's tabulated quadrupole moment Q (Stone, IAEA, INDC(NDS)-0833, 2021). A site's number counts its element's sites in the structure's order.", "Spin–orbit coupling is left out, which can move the gradients at and beside In and Sn. In our tests it moved some heavy elements' by next to nothing, and Bi's in Bi₂Se₃ by over half."], "structure": {"cell": {"a": 3.473, "c": 22.93}, "sites": [["Ca", "1a", 0, 0, 0], ["Ca", "2g", 0, 0, 0.1996], ["Ca", "2g", 0, 0, 0.3973], ["In", "1d", 0.5, 0.5, 0.5], ["Sn", "2h", 0.5, 0.5, 0.0995], ["Sn", "2h", 0.5, 0.5, 0.2985]], "relaxed_in": "r²SCAN", "starting_structure": "a calculated one from the Alexandria database"}, "values": {"sites": {"Ca1": {"Vzz_1e21_V_per_m2": -1.12, "asymmetry": 0.0, "isotope": "43Ca", "quadrupole_coupling_size_MHz": 1.11, "highest_NQR_line_MHz": 0.237}, "Ca2": {"Vzz_1e21_V_per_m2": -1.19, "asymmetry": 0.0, "isotope": "43Ca", "quadrupole_coupling_size_MHz": 1.18, "highest_NQR_line_MHz": 0.252}, "Ca3": {"Vzz_1e21_V_per_m2": -1.14, "asymmetry": 0.0, "isotope": "43Ca", "quadrupole_coupling_size_MHz": 1.13, "highest_NQR_line_MHz": 0.241}, "In": {"Vzz_1e21_V_per_m2": -16.7, "asymmetry": 0.0, "Vzz_axis": "along c", "isotope": "115In", "quadrupole_coupling_size_MHz": 312, "highest_NQR_line_MHz": 52.0}, "Sn1": {"Vzz_1e21_V_per_m2": -24.3, "asymmetry": 0.0}, "Sn2": {"Vzz_1e21_V_per_m2": -25.3, "asymmetry": 0.0}}}, "ground_state": {"method": "r²SCAN", "program": "dft", "energy_above_hull_meV_per_atom": 74, "magnetic_order": "none"}, "notes_on_the_results": {"notes": ["By Löwdin's projections, In's p orbital along the axis of Vzz holds 1.02 electrons, and the two across it 0.68 each on average. These counts move charge from anions to cations, so they compare only between sites with like neighbours, and to about 0.03 electron. In our tests such counts followed large changes of a gradient, but not always those of about 10%.", "At Ca1, Ca2, Ca3, Sn1 and Sn2, a coarser mesh of k-points may change the gradient by up to a quarter, or by 0.04 × 10²¹ V/m² where it is small."]}, "run_times": {"this_property": ["r²SCAN single point with electric field gradients, 2 runs (10 atoms): 10 s (676 k-points) and 17 s (1,444 k-points) on 16 vCPUs (AMD EPYC).", "r²SCAN single point (10 atoms, 392 k-points): 37 s on 4 vCPUs (AMD EPYC).", "Together these used 9.7 vCPU-minutes."]}}